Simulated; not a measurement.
{"formula": "Ge", "space_group": "Fd-3m", "property": "the optical frequencies, with the atoms that move in each", "method": {"name": "lattice dynamics at Γ, starting from the crystal as relaxed in optB86b-vdW", "program": "VASP 6.6.1", "run_in": "optB86b-vdW", "as_run": ["VASP calculated the vibrations at Γ from displacements in optB86b-vdW, for the relaxed crystal."], "in_general": "The harmonic frequencies at the zone centre of the primitive cell are calculated in the ground state's own method and magnetic order, for a metal or an insulator. They leave out the longitudinal shift, anharmonicity and the rest of the zone, so they can't show that a crystal is stable. Against 15 or more crystals' measurements, r²SCAN's and HSE06's highest frequency was typically 2 or 3% off, more if soft. Our DFT code gives the force constants, or VASP the forces on displaced atoms, from which our own scripts take them. The scripts impose the crystal's symmetry and the acoustic sum rule, and find the modes."}, "notes": ["VASP calculated the vibrations at Γ from displacements in optB86b-vdW, for the relaxed crystal."], "structure": {"origin_choice": 2, "cell": {"a": 5.713}, "sites": [["Ge", "8a", 0.125, 0.125, 0.125]], "relaxed_in": "optB86b-vdW", "starting_structure": "a measured one from the Crystallography Open Database"}, "values": {"lowest_optical_vibration_at_Γ_in_cm⁻¹": 280, "highest_vibration_at_Γ_without_the_longitudinal_shift_in_cm⁻¹": 280}, "notes_on_the_results": {"notes": ["Optical vibrations at Γ in cm⁻¹: 280 (×3).", "The root mean square of all the frequencies at Γ, with the three acoustic ones as zero, is 198 cm⁻¹."]}, "run_times": {"this_calculation": ["VASP, optB86b-vdW forces in one displaced cell for Γ phonons (2 atoms, 16×16×16 k-mesh): 67 s on 16 vCPUs (AMD EPYC)."]}}